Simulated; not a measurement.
{"formula": "Y2PtS", "space_group": "Cmcm", "property": "surface energy and work function", "of": {"face": "(0 1 0)", "termination": "S, with Y at 0.22 Å beneath it as cut"}, "method": {"name": "r²SCAN on a slab", "program": "dft", "known_error": "In our r²SCAN tests, work functions were 0.2 eV too low on average and up to 0.7 (37 faces of 16 crystals), and five elements' mean surface energies within 21% of measurement; compounds' are untested."}, "notes": ["The surface stress is rough: in our test on one face of a metal, it went from 0.8 to 1.9 N/m with the mesh and the thickness.", "The cut breaks 12.7 Y–S (2.78 Å) bonds per nm², for the two new faces together.", "The slab is bare and stoichiometric. A learned potential (PET-OMat) chose its cut and starting positions, from which r²SCAN relaxed it. A reconstruction may have been missed, and no other thickness was tried.", "The values leave out spin–orbit coupling."], "structure": {"cell": {"a": 3.834, "b": 22.429, "c": 4.091}, "sites": [["Y", "4c", 0, 0.0669, 0.25], ["Y", "4c", 0, 0.317, 0.25], ["Pt", "4c", 0, 0.4511, 0.25], ["S", "4c", 0, 0.1929, 0.25]], "relaxed_in": "r²SCAN", "starting_structure": "a calculated one from the Alexandria database", "slab": {"atoms": 8, "thickness_A": 11.2, "surface_cell": {"a": 3.83, "b": 4.09, "gamma": 90.0}}}, "values": {"surface_energy_J_per_m2": 0.63, "work_function_eV": 2.58, "tensile_surface_stress_averaged_over_directions_N_per_m": 0.9, "outer_atoms_move_out_from_slab_middle_A": {"S": 0.08}}, "ground_state": {"method": "r²SCAN", "program": "dft", "energy_above_hull_meV_per_atom": 4, "magnetic_order": "none"}, "run_times": {"this_property": ["The learned potential PET-OMat, first guess at the structure, which DFT may not use (8 atoms): 6 s on 4 vCPUs (AMD EPYC).", "The learned potential PET-OMat, screening and relaxations of candidate slabs, 3 runs (at most 112 atoms): from 19 s (1 face) to 2.0 min (14 faces) on 16 vCPUs, summing to 2.9 min.", "r²SCAN relaxation in a fixed cell, 4 runs (cell with vacuum): from 8 s (8 atoms, 90 k-points, 5 steps) to 59 s (24 atoms, 30 k-points, 6 steps) on 16 vCPUs, summing to 2.5 min.", "r²SCAN single point (8 atoms, 210 k-points, cell with vacuum): 33 s on 4 vCPUs (Intel Xeon).", "r²SCAN single point, 6 runs: from 16 s (8 atoms, 1,200 k-points) to 45 s (24 atoms, 75 k-points, cell with vacuum) on 16 vCPUs (AMD EPYC), summing to 2.8 min.", "Together these used 2.2 vCPU-hours.", "These runs were for 4 cuts of its faces together."]}}